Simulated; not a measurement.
{"formula": "LiTl3Mo2O8", "space_group": "P6_3mc", "property": "lattice thermal conductivity", "of": {"temperature_K": 300}, "method": {"name": "the phonons' Boltzmann equation with three-phonon, four-phonon and isotope scattering, and wave-like tunnelling between branches, on forces from r²SCAN", "program": "The DFT code, phono3py 4.13 and FourPhonon 1.3, with our own scripts for the force constants", "known_error": "In our tests near 300 K, some in PBEsol, crystals that were too anharmonic for this method or had imaginary modes came out at 0.3 to 4 times the measured value."}, "notes": ["An element's sites are numbered in the order in which the structure lists them.", "Wavevectors q are in the reciprocal axes of the conventional cell.", "The vibrations are calculated without spin–orbit coupling, which can shift them with such heavy atoms.", "The remaining notes are on the crystal's structure and ground state.", "In a wide-gap oxide of Ti, V, Nb, Ta, Mo or W, the gap in r²SCAN is typically 0 to 15% below the measured edge of absorption, by our tests.", "With spin–orbit coupling a gap in r²SCAN is usually too narrow, so it needn't be nearer the real one than the gap without."], "caution": "Some of these results are doubtful; see the notes after them.", "structure": {"cell": {"a": 6.007, "c": 15.779}, "sites": [["Li", "2b", "1/3", "2/3", 0], ["Tl", "2a", 0, 0, 0.1021], ["Tl", "2a", 0, 0, 0.3575], ["Tl", "2b", "1/3", "2/3", 0.199], ["Mo", "2b", "1/3", "2/3", 0.5023], ["Mo", "2b", "1/3", "2/3", 0.7724], ["O", "2b", "1/3", "2/3", 0.391], ["O", "2b", "1/3", "2/3", 0.8824], ["O", "6c", 0.1711, 0.8289, 0.7366], ["O", "6c", 0.4932, 0.5068, 0.5421]], "relaxed_in": "r²SCAN", "starting_structure": "a measured one from the Crystallography Open Database"}, "values": {"conductivity_W_per_m_K": null}, "ground_state": {"method": "r²SCAN", "program": "dft", "energy_above_hull_meV_per_atom": 0, "magnetic_order": "none"}, "notes_on_the_results": {"notes": ["The conductivity isn't settled, since at 300 K the calculated widths of its phonons are on average 29.7% of their frequencies, counting none as over 100%, and we trust this perturbation theory only up to 8%. Without four-phonon scattering, whose calculated rates are unsure once they are so high, the mean width would be 10.5%. The fitted force constants give no imaginary phonon.", "The solution itself came to 0.51 W/(m K), as a mean over directions. That and the figures below may be far off, and count as no values. In our tests, crystals that were too anharmonic mostly came out at 0.4 to 0.9 times their measured conductivities, but CuI at 4 times. The force constants were fitted to the forces in 50 randomly displaced supercells, with Born charges found by perturbation theory with r²SCAN.", "By direction, the solution came to 0.54 W/(m K) in the plane of a and b, and 0.47 along c.", "The heat capacity is 1.87 MJ/(m³ K). In displacements as large as classical thermal motion's, the cubic forces are 16% of the harmonic ones. The strongest bonds set that figure, which says little of a loosely held atom. Over all the modes, most of which carry little heat, the phonons' widths are on average 29.7% of their frequencies, and would be 10.5% without four-phonon scattering. Four-phonon collisions make 51% of the scattering of those that carry the heat.", "Half of the heat is carried by phonons below 63 cm⁻¹, and nine tenths below 342, in a spectrum that reaches 975 and whose widest gap runs from 520 to 778. Half is carried by free paths of over 0.40 nm, in modes that hold 7.1% of the heat capacity. Half is carried by phonons that are faster than 0.94 km/s, and half by those that live longer than 0.55 ps. These medians follow whichever modes still carry the heat, so more scattering can raise them.", "By frequency, in steps of 100 cm⁻¹ from zero, the shares of the heat are 56, 13, 8, 17, 1, 0, 0 and 1%, with 4% above 800. By branch, counted from the lowest at each wavevector, the first 6 carry 5, 8, 6, 6, 9 and 2%, and the other 78 together 64%.", "These are the 8 modes with the largest shares of the heat on this mesh of 243 wavevectors, each with its number of equivalent wavevectors, its frequency, speed and lifetime, and their joint share: branch 4 at q = (1/9, 0, 1/3), ×12, 17 cm⁻¹, 1.9 km/s, 2.2 ps, 4.6%; branch 2 at q = (1/9, 0, 0), ×6, 9 cm⁻¹, 1.1 km/s, 7.6 ps, 4.2%; branch 3 at q = (1/9, 0, 1/3), ×12, 14 cm⁻¹, 1.5 km/s, 2.2 ps, 4.2%; branch 5 at q = (0, 0, 1/3), ×2, 18 cm⁻¹, 2.6 km/s, 2.4 ps, 2.8%; branch 5 at q = (1/9, 0, 1/3), ×12, 21 cm⁻¹, 1.4 km/s, 1.1 ps, 1.8%; branch 1 at q = (1/9, 0, 0), ×6, 6 cm⁻¹, 0.88 km/s, 4.5 ps, 1.6%; branch 2 at q = (1/9, 0, 1/3), ×12, 11 cm⁻¹, 1.0 km/s, 2.6 ps, 1.6%; branch 5 at q = (1/9, 0, 0), ×6, 21 cm⁻¹, 2.5 km/s, 0.54 ps, 1.5%. The modes nearest Γ also stand for the longer waves that the mesh misses, so their shares, and those of the lowest frequencies, depend on the mesh. The four-phonon rates are sampled at random, so the lifetime and share of a mode that is scattered mostly that way can be far off.", "It would be 22% higher without four-phonon scattering, the same with one isotope of each element, and the same by relaxation times, which treat every collision as resisting the flow. Tunnelling between modes gives 84% of it, or 0.43 W/(m K), which is left out of the shares of the heat above. In grains of 100 nm, whose walls scatter every phonon, it is 0.51 W/(m K), or 100% as much. That includes 0.43 W/(m K) of tunnelling, which was calculated again with the walls' scattering added to the modes' widths. Of the heat in those grains, tunnelling aside, half is carried below 65 cm⁻¹ and nine tenths below 343, and the lowest three branches carry 18%. With tunnelling, the conductivity within such a grain is 0.53 W/(m K) along a, 0.53 along b and 0.47 along c. Tunnelling isn't calculated again for the mean values without four-phonon scattering and with one isotope of each element, but is held at 0.43 W/(m K).", "By the fitted force constants, the lowest optical mode at Γ is 6 cm⁻¹, moving the atoms mostly perpendicular to c, with 78% of its kinetic energy on Tl (53% on Tl2 and 13% on Tl1) and 12% on Mo; and the lowest mode of the waves that double the cell, at A, is 5 cm⁻¹, moving the atoms mostly perpendicular to c, with 73% of its kinetic energy on Tl (38% on Tl2 and 17% on Tl1), 16% on Mo and 11% on O. Under 40 cm⁻¹ the fit can be off by tens of cm⁻¹, and can hide a weak instability. A mode can be low because its atoms are heavy, so these shares needn't show which atom is held most loosely.", "At 300 K its phonons are strongly damped. Heat then also shifts their frequencies, which is left out, and can change the value by a third or more. The widths and the four-phonon share may be too high, and the conductivity too low, since the crystal has stiff bonds, with phonons up to 975 cm⁻¹, and where such bonds swing, as in a molecular ion, this method can overstate four-phonon scattering.", "In its harmonic spectrum, by frozen waves, a mode at Γ or on the zone's boundary is too soft, beside the calculation's noise, to be sure of its frequency or that it's real."]}, "run_times": {"this_property": ["Drawing of randomly displaced supercells: 3 s on 4 vCPUs (AMD EPYC).", "r²SCAN single point, 54 runs: from 7 s (84 atoms, 2 k-points) to 38 s (140 atoms, 4 k-points) on 16 vCPUs, summing to 14 min.", "r²SCAN DFPT permittivity and Born charges with their ground state (28 atoms, 32 k-points, further k-points of its own for the field's response): 18 s on 16 vCPUs (AMD EPYC).", "phono3py and FourPhonon, phonon Boltzmann transport with three-phonon scattering and randomly sampled four-phonon processes, after a fit of force constants to given forces (28 atoms, 243 three-phonon q-points): 9.1 min on 16 vCPUs (AMD EPYC).", "Together these used 6.3 vCPU-hours."]}}